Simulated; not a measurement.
{"formula": "NiPtCuGa", "space_group": "Pmmm", "property": "Bader charges", "method": {"name": "r²SCAN, with Bader's analysis of the density", "program": "our DFT code", "known_error": "In our tests on over 100 crystals, our DFT code's and VASP's mean charges of an element differed by 0.01 e in the median, and by about 0.3 e at most, in perchlorates, where our DFT code's match a calculation with all the electrons."}, "notes": ["A Bader charge is not an oxidation state: in a salt it's usually smaller, and in an alloy it also counts how the atoms share the space.", "Our own script averages the atoms' charges, and gives any maximum of the density on a bond between two like atoms of a non-metal or metalloid to those atoms.", "Electrons between the atoms, as in an electride, count as an atom's unless the density has a maximum there.", "The values leave out spin–orbit coupling."], "values": {"mean_charges_e": {"Ni": 0.03, "Pt": -0.88, "Cu": 0.18, "Ga": 0.67}, "mean_basin_volumes_Å3": {"Ni": 11.3, "Pt": 17.9, "Cu": 10.7, "Ga": 11.0}}, "structure": {"cell": {"a": 3.561, "b": 3.777, "c": 3.785}, "sites": [["Ni", "1a", 0, 0, 0], ["Pt", "1g", 0, 0.5, 0.5], ["Cu", "1d", 0.5, 0, 0.5], ["Ga", "1f", 0.5, 0.5, 0]], "relaxed_in": "r²SCAN", "starting_structure": "a calculated one from the Alexandria database"}, "ground_state": {"method": "r²SCAN", "program": "our DFT code", "energy_above_hull_meV_per_atom": 0, "magnetic_order": "none"}, "run_times": {"this_property": ["Our DFT code, r²SCAN single point with Bader charges (4 atoms, 4,056 k-points): 36 s on 4 vCPUs (AMD EPYC)."]}}